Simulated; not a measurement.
{"property": "core-level binding energies and their shifts (XPS)", "surface": "Si(100)-(2×1), with one H on each dimer atom", "species": "What this step leaves on the surface.", "step": "Ligand exchange on a hydrogen-ended face, on Si(100)-(2×1), with one H on each dimer atom: Sb(NMe₂)₃ binds at Si–H and loses NMe₂ as HNMe₂", "equation": "Si–H* + Sb(NMe₂)₃ → Si–Sb(NMe₂)₂* + HNMe₂", "notation": "A star marks what is bound to the surface. NMe₂ is dimethylamido.", "molecules": ["Sb(NMe₂)₃, tris(dimethylamido)antimony", "HNMe₂, dimethylamine"], "structure_from": "r²SCAN+rVV10 in our DFT code relaxed it, after a search with a learned potential. In that functional the step's energy is -0.67 eV, where a negative one is downhill. That doesn't show that the step occurs, and the product may have lower forms.", "series": ["Core levels after a step on several surfaces: Sb(NMe₂)₃ binds at X–H and loses NMe₂ as HNMe₂, changing the surface", "Core levels after a step on Si(100)-(2×1), with one H on each dimer atom: M(NMe₂)₃ binds at Si–H and loses NMe₂ as HNMe₂, changing the central atom M", "Core levels after a step on Si(100)-(2×1), with one H on each dimer atom: SbL₃ binds at Si–H and loses L as HL, changing the ligand L"], "slab": "The slab was cut from the bulk crystal, with 7 atomic layers and an H-capped back. The lowest 2 layers and their H are held. Here its cell has 56 Si, 35 H, Sb, 4 C and 2 N in all, on 1.18 nm², which makes 0.85 of the added species per nm². This is the flat monohydride, whereas a wafer that was last cleaned in HF is rougher and richer in H.", "definition": "A binding energy is the energy that takes one electron out of that atom's core shell, with the other electrons relaxed and the nuclei held, as in the main line of an X-ray photoelectron spectrum (XPS). It counts from the clean face's vacuum level, with the substrate's own lines held where they are on the clean face, as spectra are aligned in practice. A measured spectrum counts from the sample's Fermi level, and so lies several eV lower, so it's the distances between the lines here, the substrate's included, that compare with one. A shift is this line less the other, so that a positive one is a higher binding energy. Its initial-state part is the change in the depth of the shell's Kohn–Sham level without a hole, and its final-state part is the rest, which is negative where the hole is better screened. Satellites, multiplets and vibrations are left out.", "method": "Plane-wave PAW DFT in VASP 6.6.1, in r²SCAN, HSE06 and PBEsol, all on that one structure, with a cutoff of 450 eV, real-space projectors, Gaussian smearing of 0.05 eV, a shifted 2×2 mesh, and the Coulomb kernel cut off across the vacuum. The PAW files are Si_GW, H, Sb_d_GW, C and N_GW. Each energy is the difference of two self-consistent total energies, with and without the hole (ΔSCF). The hole is spherical and has no spin, and the rest of the core is frozen. The runs have no spin. The electron leaves the slab. Our own classical correction turns the thin slab, with a hole in every cell, into a thick solid with one hole. It treats the hole as a charge in a layered dielectric (after Komsa and Pasquarello, Phys. Rev. Lett. 110, 095505, 2013), whose permittivity is the slab's own answer to a field in r²SCAN. With a hole the bands' fillings are held, with few or no empty bands, so VASP's warnings of too few bands and of their order are expected. The energy is minimised until a step gains under 3 meV, or for at most 16 steps (twice, if those still gain over 30), in PBEsol from the ground state's orbitals, and then in each other functional from the last one's. That aims at the state which grows out of the ground state, though where the hole pulls an empty level down, electrons can drift into it. HSE06 took one point of that mesh, plus r²SCAN's change from there to the whole mesh. Charges are Bader's, from critic2, and count the hole's own. They're only a rough guide to a shift, since a hole makes its atom's basin swell, and the border between two atoms of one element moves easily. So a species' gain of Bader electrons overstates what the hole draws from the slab, most of all where its atom is bonded to the surface. A bond here is a distance within about 0.4 Å of the sum of two covalent radii.", "scale": "The calculation gives only differences, so each functional is made to match one measured line of each element, which no shift depends on: Sb 3d5/2 at 528.2 eV from the Fermi level in antimony (as given by the X-Ray Data Booklet), with HSE06 made to match r²SCAN on SbH3 gas instead; N 1s at 405.52 eV in NH3 gas (as given by Jana and Herbert, 2023); C 1s at 290.84 eV in CH4 gas (as given by Wang and Chong, 2025); Si 2p3/2 at 107.1 eV in SiH4 gas (our estimate from the 107.3 eV that Ozaki et al., 2016 give for Si 2p, which we take for the doublet's centre). ", "known_errors": "Our lab check was on bare and ended faces of Si, Ge, diamond and SiC, small organic molecules on Si and Ge, and bare III–V faces. r²SCAN missed 31 measured shifts between two lines of one element in one sample by 0.12 eV on average, or 25% of their mean size (HSE06 by 0.12 eV and PBEsol by 0.14 eV), and by 0.6 at most, and had the right sign in 24 of the 25 of 0.2 eV or more. It missed 6 distances between lines of unlike elements by 0.17 eV on average, or 0.06% (HSE06 by 0.16 eV and PBEsol by 0.24 eV), and by 0.3 at most. In a change of those from one species or surface to another it missed by 0.23 eV, or 25% of the changes' mean size. That met our own marks. It had no case like this one, with such a species on this sort of substrate, so these values' errors may be larger. The scale of Sb is set in a metallic crystal, and carries over to other materials less well. On such scales r²SCAN's binding energies of gases were off from measurements by -0.1 to +0.1 eV for Sn, -1.2 to -0.3 eV for Ti, -1.1 to -0.3 eV for Cr, +0.3 to +0.4 eV for Fe and +0.2 to +0.9 eV for Co (at most 0.3%), and no other element was tested. A distance between such a line and another element's has that error too, and shifts between like compounds should be surer. On the molecules by which we chose the PAW files, r²SCAN's shifts differed on average from those of all-electron PySCF, whose whole core relaxes, by 0.01 eV for Sb (0%; 3 molecules; 0.03 eV in the final-state part alone), 0.04 eV for N (1%; 8 molecules; 0.02 eV in the final-state part alone), 0.05 eV for C (1%; 10 molecules; 0.03 eV in the final-state part alone) and 0.18 eV for Si (7%; 6 molecules; 0.11 eV in the final-state part alone). In tests on a few insulators and semiconductors, a line moved by 0.03 eV on average and 0.16 at most with the holes twice as far apart, at the same coverage (21 holes, in PBEsol); by 0.03 eV on average and 0.10 at most with a thicker slab (9 holes, in PBEsol); by 0.01 eV on average and 0.08 at most with a finer k-mesh (15 holes, in PBEsol); by 0.03 eV on average and 0.13 at most with a cutoff of 600 eV and exact projectors (9 holes, in r²SCAN). No shift of a surface species from a free molecule was checked against measurements, and such a one also has the error of the face's vacuum level. The lines are for this coverage, and include the field of the species in the other cells. In three PBEsol tests outside metals, a quarter of the coverage moved a line by 0.14 to 0.37 eV, or 14 to 27% of the species' change to the vacuum level. A line also depends on its structure: bonds 0.02 Å shorter moved one molecule's Hf 4f by 0.22 eV.", "substrate": {"about": "Its own lines are of a hole on one atom near the clean slab's middle, which is only 4 Å under its outermost atoms, moved by their initial-state shifts to the mean of that element's atoms there.", "binding_energy_eV": {"Si 2p3/2": {"r²SCAN": 103.85, "HSE06": 103.91, "PBEsol": 103.99}}, "standard_deviation_of_those_atoms'_levels_in_r²SCAN_eV": {"Si": 0.17}, "electronic_permittivity_in_the_slab's_middle_in_r²SCAN": 11.3, "change_of_the_vacuum_level_from_the_clean_face's_in_r²SCAN_eV": -0.32}, "lines": [{"line": "Sb 3d5/2", "atom": "Sb1", "which_is": "Sb in C4H12N2Sb, bonded to 2 N, and to Si of the surface", "atoms_like_it_with_itself": 1, "bond_lengths_ang": {"N": [2.04, 2.05], "surface Si": [2.61]}, "height_over_the_clean_face's_outermost_heavy_atom_ang": 2.1, "doubt": "Its energy was slow to settle, probably as electrons drifted into a level that the hole pulls down. So every functional's value may include some or all of that transfer, and a measured line may be split, or lie higher. ", "binding_energy_eV": {"r²SCAN": 533.3, "HSE06": 533.35, "PBEsol": 533.3}, "shifts": [{"from": "free Sb(NMe2)3's Sb bonded to 3 N", "eV": {"r²SCAN": -1.39, "HSE06": -1.45, "PBEsol": -1.37}, "initial-state_part_in_r²SCAN_eV": 0.38, "final-state_part_in_r²SCAN_eV": -1.77}], "in_r²SCAN": {"bader_charge_without_and_with_the_hole_e": [1.1, 1.07], "species'_gain_of_bader_electrons_with_the_hole": 0.61, "correction_for_the_hole's_images_already_included_eV": 2.87}}, {"line": "N 1s", "atom": "N2", "which_is": "N in C4H12N2Sb, bonded to 2 C and Sb", "atoms_like_it_with_itself": 2, "bond_lengths_ang": {"C": [1.45, 1.45], "Sb": [2.05]}, "height_over_the_clean_face's_outermost_heavy_atom_ang": 2.8, "doubt": "Its energy was slow to settle, probably as electrons drifted into a level that the hole pulls down. So every functional's value may include some or all of that transfer, and a measured line may be split, or lie higher. ", "binding_energy_eV": {"r²SCAN": 402.41, "HSE06": 402.43, "PBEsol": 402.61}, "shifts": [{"from": "free Sb(NMe2)3's N bonded to 2 C and Sb", "eV": {"r²SCAN": -0.9, "HSE06": -0.94, "PBEsol": -0.88}, "initial-state_part_in_r²SCAN_eV": 0.46, "final-state_part_in_r²SCAN_eV": -1.36}], "in_r²SCAN": {"bader_charge_without_and_with_the_hole_e": [-1.24, -1.19], "species'_gain_of_bader_electrons_with_the_hole": 0.3, "range_of_the_like_atoms'_initial-state_shifts_from_this_one_eV": [0.0, 0.1], "correction_for_the_hole's_images_already_included_eV": 3.03}}, {"line": "C 1s", "atom": "C3", "which_is": "C in C4H12N2Sb, bonded to 3 H and N", "atoms_like_it_with_itself": 4, "bond_lengths_ang": {"H": [1.09, 1.1, 1.1], "N": [1.45]}, "height_over_the_clean_face's_outermost_heavy_atom_ang": 3.4, "doubt": "Its energy was slow to settle, probably as electrons drifted into a level that the hole pulls down. So every functional's value may include some or all of that transfer, and a measured line may be split, or lie higher. ", "binding_energy_eV": {"r²SCAN": 289.98, "HSE06": 289.95, "PBEsol": 289.99}, "shifts": [{"from": "free Sb(NMe2)3's C bonded to 3 H and N", "eV": {"r²SCAN": -0.93, "HSE06": -0.98, "PBEsol": -0.93}, "initial-state_part_in_r²SCAN_eV": 0.42, "final-state_part_in_r²SCAN_eV": -1.35}], "in_r²SCAN": {"bader_charge_without_and_with_the_hole_e": [0.39, -0.75], "species'_gain_of_bader_electrons_with_the_hole": 0.21, "range_of_the_like_atoms'_initial-state_shifts_from_this_one_eV": [0.0, 0.05], "correction_for_the_hole's_images_already_included_eV": 3.09}}, {"line": "Si 2p3/2", "atom": "Si4", "which_is": "surface Si bonded to 3 Si, and to Sb of the species", "atoms_like_it_with_itself": 1, "bond_lengths_ang": {"Si": [2.36, 2.37, 2.42], "species Sb": [2.61]}, "height_over_the_clean_face's_outermost_heavy_atom_ang": 0.0, "doubt": "Its energy was slow to settle, probably as electrons drifted into a level that the hole pulls down. So every functional's value may include some or all of that transfer, and a measured line may be split, or lie higher. ", "binding_energy_eV": {"r²SCAN": 103.89, "HSE06": 103.99, "PBEsol": 104.07}, "shifts": [{"from": "the substrate's own line", "eV": {"r²SCAN": 0.04, "HSE06": 0.08, "PBEsol": 0.08}, "initial-state_part_in_r²SCAN_eV": 0.02, "final-state_part_in_r²SCAN_eV": 0.02}], "in_r²SCAN": {"bader_charge_without_and_with_the_hole_e": [-0.06, -1.26], "correction_for_the_hole's_images_already_included_eV": 2.62}}], "agreement_of_the_functionals": {"shifts_whose_sign_they_agree_on": 3, "shifts_whose_sign_they_disagree_on": 0, "other_shifts_within_0.1_eV_of_zero_in_one_or_more": 1, "their_mean_span": "0.06 eV, or 7% of the shifts' mean size"}, "clean_face's_top_atoms'_binding_energies_in_r²SCAN_eV": ["Si bonded to H and 3 Si, 0.0 Å deep: 104.12", "Si bonded to 4 Si, 1.2 Å deep: 103.87"], "structure": {"about": "In Å, with z along the outward normal. The atoms with lines are numbered, and the rest of the species and the slab's nearest atoms follow.", "cell_ang": [[10.872, 0.0, 0.0], [0.0, 10.872, 0.0], [0.0, 0.0, 25.0]], "atoms": ["Sb1 0.00 0.00 0.00", "N2 1.68 0.95 0.69", "C3 0.75 -2.73 1.26", "Si4 1.21 -0.97 -2.10", "C 1.43 2.03 1.64", "C 2.82 0.15 1.09", "H 2.30 2.68 1.68", "H 1.23 1.67 2.66", "H 0.58 2.63 1.31", "H 2.66 -0.41 2.02", "H 3.07 -0.57 0.30", "H 3.69 0.80 1.23", "C -1.40 -1.85 1.91", "N -0.11 -1.57 1.30", "H -2.04 -0.97 1.88", "H -1.26 -2.14 2.96", "H -1.93 -2.68 1.41", "H 1.70 -2.50 0.79", "H 0.29 -3.57 0.71", "H 0.95 -3.08 2.28", "H -1.87 -3.26 -0.76", "H 3.35 -3.05 -0.75", "Si -0.54 -1.88 -3.38", "Si 2.15 0.84 -3.32", "Si 2.94 -2.66 -2.13", "H 3.62 2.23 -0.74", "H 0.58 -5.75 -0.74", "H 6.02 -0.30 -0.72", "Si 0.21 -5.37 -2.13", "H -2.16 2.48 -0.72", "Si -1.49 -3.66 -2.15", "Si 3.95 1.79 -2.13", "Si 3.43 -0.43 -4.83", "Si 0.73 -3.17 -4.86", "Si 5.65 0.08 -2.12"]}, "run_times": ["the ground state of a slab in VASP, in PBEsol and then r²SCAN, with its answer to a field (98 atoms): 1,117 s on 16 vCPUs (AMD EPYC).", "the ground state of a slab in VASP, in PBEsol and then r²SCAN and then HSE06 (98 atoms): 1,154 s on 16 vCPUs (AMD EPYC).", "a core hole of a slab in VASP, in PBEsol and then r²SCAN, 4 runs (98 atoms): 412 to 558 s each on 16 vCPUs (AMD EPYC).", "a core hole of a slab in VASP, in PBEsol and then r²SCAN and then HSE06, 4 runs (98 atoms): 702 to 1,211 s each on 16 vCPUs (AMD EPYC, Intel Xeon)."]}